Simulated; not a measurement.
{"formula": "Sr2PtZn6", "space_group": "P-3m1", "property": "orbital make-up of the electronic states", "method": {"name": "r²SCAN, with Löwdin's projections of the states", "program": "our DFT code", "known_error": "In our tests on 61 crystals, our DFT code and VASP agreed within 0.05 eV on a centre and 1 point on a share nine times in ten, but another choice of orbitals often changes a share by 10 to 60% of itself, and typically moves a centre by 0.1 eV, or by 0.3 for an early metal's d and 0.7 for a metal's p."}, "notes": ["Our DFT code projects the states on free atoms' orbitals, made orthogonal by Löwdin's method, and our own script averages over energy, so counts and shares are approximate.", "A shell's centre is the mean energy of the middle 80% of its filled states, over all its element's atoms, and its marks are the means around their 10% and 90% points. Its count includes its share of the bonds, so a formally empty shell has one too.", "In our tests against measurement (in arXiv:1505.05245 and arXiv:2007.11150), r²SCAN put the d states of Zn and Cd 1.6 to 3.2 eV too high.", "Energies are from the Fermi level, and states are counted down to −12 eV, or −17 for Zn 3d. A shell may have gaps between its marks, so its centre is a mean and needn't be a level. Weight in a distant band can pull a mark far out, and the centre too.", "Densities of states are of both spins, and are converged to about 5%, except beside narrow peaks and in dips. Those at the Fermi level are averaged over about 0.1 eV, so beside a steep edge they take in its tail.", "The empty d shell of Sr is projected on for the shares, and not for the counts.", "The d shell of Sr is wide enough to take in part of the neighbours' states, so its weight at the Fermi level can be too high.", "These states are calculated without spin–orbit coupling, which would split Pt 5d."], "caution": "Some of these results are doubtful; see the notes after them.", "structure": {"cell": {"a": 5.802, "c": 6.034}, "sites": [["Sr", "2d", "1/3", "2/3", 0.1443], ["Pt", "1a", 0, 0, 0], ["Zn", "6i", 0.171, 0.829, 0.6623]], "relaxed_in": "r²SCAN", "starting_structure": "a calculated one from the Alexandria database"}, "values": {"filled_shells": {"Pt 5d": {"electrons_per_atom": 9.4, "centre_eV": -3.12, "lower_mark_eV": -4.5, "upper_mark_eV": -2.1}, "Zn 3d": {"electrons_per_atom": 10.0, "centre_eV": -7.45, "lower_mark_eV": -7.9, "upper_mark_eV": -7.1}}, "states_at_the_fermi_level_per_eV_per_atom": 0.38, "mean_states_per_eV_per_atom_in_ranges_from_the_fermi_level": {"−1.5 to 0 eV": 0.38, "−0.3 to 0 eV": 0.42, "0 to 0.3 eV": 0.48, "0 to 1.5 eV": 0.4}, "shares_at_the_fermi_level_percent": {"Sr 4d": 35, "Pt 5d": 5, "Zn 3d": 1, "the rest": 58}, "states_at_the_fermi_level_per_eV_per_atom_of_its_element": {"Sr 4d": 0.61, "Pt 5d": 0.18, "Zn 3d": 0.007}}, "ground_state": {"method": "r²SCAN", "program": "our DFT code", "energy_above_hull_meV_per_atom": 80, "magnetic_order": "none"}, "notes_on_the_results": {"notes": ["Within 1.5 eV of the Fermi level the density of states, per eV and atom and averaged over about 0.1 eV, is highest (0.58) at +0.30 eV. Within 1.5 eV of the Fermi level it is lowest (0.31) at +1.05 eV.", "The rest of the states lies in shells that aren't named, such as most elements' outer s, or in no orbital, as between the atoms. At the Fermi level it is so large that the named shells are a poor description. Most metals' empty p shells aren't projected on, so their neighbours' counts and shares take in part of that weight."]}, "run_times": {"this_property": ["Our DFT code, r²SCAN single point with density of states, 2 runs (9 atoms, 294 k-points, 1,859-point k-mesh for the density of states): 16 to 17 s each on 16 vCPUs (AMD EPYC).", "Of these, the runs added for the analysis of the shells (methods run: r²SCAN) used 4.5 vCPU-minutes.", "Of these, the runs added for the analysis of the Fermi level (methods run: r²SCAN) used 4.3 vCPU-minutes.", "A calculation may also rest on runs that weren't added for it."]}}